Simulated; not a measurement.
{"formula": "ZrOs", "space_group": "Pm-3m", "property": "orbital make-up of the electronic states", "method": {"name": "r²SCAN, with Löwdin's projections of the states", "program": "our DFT code", "known_error": "In our tests on 61 crystals, our DFT code and VASP agreed within 0.05 eV on a centre and 1 point on a share nine times in ten, but another choice of orbitals often changes a share by 10 to 60% of itself, and typically moves a centre by 0.1 eV, or by 0.3 for an early metal's d and 0.7 for a metal's p."}, "notes": ["Our DFT code projects the states on free atoms' orbitals, made orthogonal by Löwdin's method, and our own script averages over energy, so counts and shares are approximate.", "A shell's centre is the mean energy of the middle 80% of its filled states, over all its element's atoms, and its marks are the means around their 10% and 90% points. Its count includes its share of the bonds, so a formally empty shell has one too.", "Energies are from the Fermi level, and states are counted down to −12 eV, or −17 for Zr 4d. A shell may have gaps between its marks, so its centre is a mean and needn't be a level. Weight in a distant band can pull a mark far out, and the centre too.", "Densities of states are of both spins, and are converged to about 5%, except beside narrow peaks and in dips. Those at the Fermi level are averaged over about 0.1 eV, so beside a steep edge they take in its tail.", "The rest of the states lies in shells that aren't named, such as most elements' outer s, or in no orbital, as between the atoms. Most metals' empty p shells aren't projected on, so their neighbours' counts and shares take in part of that weight.", "These states are calculated without spin–orbit coupling, which would split Os 5d."], "values": {"filled_shells": {"Zr 4d": {"electrons_per_atom": 3.0, "centre_eV": -3.2, "lower_mark_eV": -5.1, "upper_mark_eV": -1.3}, "Os 5d": {"electrons_per_atom": 7.0, "centre_eV": -2.93, "lower_mark_eV": -4.5, "upper_mark_eV": -1.5}}, "states_at_the_fermi_level_per_eV_per_atom": 0.18, "mean_states_per_eV_per_atom_in_ranges_from_the_fermi_level": {"−1.5 to 0 eV": 0.43, "−0.3 to 0 eV": 0.18, "0 to 0.3 eV": 0.18, "0 to 1.5 eV": 0.78}, "shares_at_the_fermi_level_percent": {"Zr 4d": 45, "Os 5d": 29, "the rest": 25}, "states_at_the_fermi_level_per_eV_per_atom_of_its_element": {"Zr 4d": 0.16, "Os 5d": 0.11}}, "structure": {"cell": {"a": 3.273}, "sites": [["Zr", "1a", 0, 0, 0], ["Os", "1b", 0.5, 0.5, 0.5]], "relaxed_in": "r²SCAN", "starting_structure": "a measured one from the Crystallography Open Database"}, "ground_state": {"method": "r²SCAN", "program": "our DFT code", "energy_above_hull_meV_per_atom": 0, "magnetic_order": "none"}, "notes_on_the_results": {"notes": ["Within 1.5 eV of the Fermi level the density of states, per eV and atom and averaged over about 0.1 eV, is highest (1.58) at +1.00 eV. Within 1.5 eV of the Fermi level it is lowest (0.17) at +0.20 eV."]}, "run_times": {"this_property": ["Our DFT code, r²SCAN single point with density of states (2 atoms, 11×11×11 k-mesh, 20×20×20 k-mesh for the density of states): 4 s on 4 vCPUs (AMD EPYC)."]}}